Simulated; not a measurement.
{"formula": "PrYbSe3", "space_group": "Cmcm", "property": "magnetic moments under pressure", "method": {"name": "r²SCAN+rVV10, from cells of slightly less and more volume with the shape and atoms relaxed, at 0 K", "program": "our DFT code", "known_error": "In our tests of r²SCAN on three strongly magnetic metals, the net moment's fall with pressure was within 12% of the measured one in two of them, but three times too small in YFe₂, and in 29 crystals whose d ln m/d ln V was 1 or more, another meta-GGA found no magnetic order in half, and typically differed by a factor of two in the rest; none of those tests used our PAW files with 4f in the core."}, "notes": ["The values leave out spin–orbit coupling.", "The remaining notes are on the crystal's structure and ground state.", "Pr is calculated as trivalent, with its 4f electrons held in the core, so their moment and levels are left out. Its PAW file is pslibrary's, regenerated with an added f projector that was set by agreement with VASP.", "r²SCAN binds trivalent Yb too weakly, by about 0.6 eV for each Yb atom beyond its usual error, and divalent YbCl₂ by 0.4, in our tests against measurement. It also puts Yb's filled 4f levels too high, which narrows the gap of a compound of divalent Yb or closes it.", "The ground state's values with spin–orbit coupling are our DFT code's without it, plus the changes that VASP finds in r²SCAN, since our DFT code can't add it with our PAW files that hold 4f electrons in the core.", "r²SCAN+rVV10 can give a metal moments that are too large, or that the real one lacks, and can choose the wrong order."], "caution": "The crystal's structure or ground state is in some doubt; see the notes after the results.", "values": {"log_moment_slope_with_log_volume": -0.46, "hydrostatic_bulk_modulus_GPa": 64.8}, "structure": {"cell": {"a": 4.052, "b": 13.069, "c": 9.968}, "sites": [["Pr", "4c", 0, 0.2522, 0.25], ["Yb", "4a", 0, 0, 0], ["Se", "4c", 0, 0.9153, 0.25], ["Se", "8f", 0, 0.3553, 0.5643]], "relaxed_in": "r²SCAN+rVV10", "starting_structure": "a measured one from the Crystallography Open Database"}, "ground_state": {"method": "r²SCAN+rVV10", "program": "our DFT code", "energy_above_hull_meV_per_atom": 31, "magnetic_order_without_the_4f_moments_of_Pr": "antiferromagnetic"}, "notes_on_the_results": {"notes": ["With 2% less and more volume (steps of 0.02 in ln V), and the shape and atoms relaxed, in the same magnetic order, the pressure changes by +1.35 and −1.24 GPa, which is a bulk modulus of 64.8 GPa. Each 1% of volume changes a by 0.29%, b by 0.49% and c by 0.22%.", "The integral of the spin density's size, which is 0.15 μB per atom, changes by +0.86% when squeezed and by −0.98% when stretched, so d ln m/d ln V is −0.46.", "The remaining notes are on the crystal's structure and ground state.", "With an open 4f shell on Yb, the crystal may really have a gap: in our tests r²SCAN left none in NaYbS₂, to which HSE06 gave 2.2 eV.", "Spin–orbit coupling takes the ground state's density of states at the Fermi level from 0.30 to 0.45 per eV per atom."]}, "run_times": {"this_property": ["Our DFT code, r²SCAN+rVV10 relaxation in a fixed cell, 6 runs (20 atoms, 180 k-points, spin-polarised): from 8.0 min (3 steps) to 16 min (5 steps) on 16 vCPUs (AMD EPYC), summing to 70 min.", "Our DFT code, r²SCAN+rVV10 relaxation in a fixed cell (20 atoms, 180 k-points, spin-polarised, 1 step): 11 min on 32 vCPUs (AMD EPYC).", "Our DFT code, r²SCAN+rVV10 relaxation in a fixed cell, with its SCF unconverged (20 atoms, 180 k-points, spin-polarised): 7.5 min on 16 vCPUs (AMD EPYC).", "Together these used 27 vCPU-hours."]}}